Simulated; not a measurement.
{"formula": "C12H8Cl2CoN4", "space_group": "Fdd2", "property": "orbital make-up of the electronic states", "method": {"name": "r²SCAN+rVV10, with Löwdin's projections of the states", "program": "our DFT code", "known_error": "In our tests on 61 crystals, our DFT code and VASP agreed within 0.05 eV on a centre and 1 point on a share nine times in ten, but another choice of orbitals often changes a share by 10 to 60% of itself, and typically moves a centre by 0.1 eV, or by 0.3 for an early metal's d and 0.7 for a metal's p."}, "notes": ["Our DFT code projects the states on free atoms' orbitals, made orthogonal by Löwdin's method, and our own script averages over energy, so counts and shares are approximate.", "A shell's centre is the mean energy of the middle 80% of its filled states, over all its element's atoms, and its marks are the means around their 10% and 90% points. Its count includes its share of the bonds, so a formally empty shell has one too.", "What a shell has below the lowest energy that is counted, as in the 2s bands of N, O and F, is left out, so its count can be short.", "Energies are from the valence-band top, and states are counted down to −12 eV. A shell may have gaps between its marks, so its centre is a mean and needn't be a level. Weight in a distant band can pull a mark far out, and the centre too.", "The shares of the highest filled and the lowest empty state are means over any states that are degenerate with them. Those within 0.3 eV can differ, since a flatter band nearby can outweigh that state.", "The rest of the states lies in shells that aren't named, such as most elements' outer s, or in no orbital, as between the atoms. Most metals' empty p shells aren't projected on, so their neighbours' counts and shares take in part of that weight.", "The remaining notes are on the crystal's structure and ground state.", "Without a U, the gap in r²SCAN+rVV10 of a compound with moments on an open d shell can be several times too narrow.", "r²SCAN+rVV10 can choose the wrong magnetic order, or give one to a crystal that really has none."], "caution": "The crystal's structure or ground state is in some doubt; see the notes after the results.", "values": {"filled_shells": {"Co 3d": {"electrons_per_atom": 7.3, "centre_eV": -1.98, "lower_mark_eV": -4.3, "upper_mark_eV": -0.1}, "C 2p": {"electrons_per_atom": 2.5, "centre_eV": -5.73, "lower_mark_eV": -9.6, "upper_mark_eV": -2.4}, "N 2p": {"electrons_per_atom": 3.4, "centre_eV": -4.43, "lower_mark_eV": -7.3, "upper_mark_eV": -2.5}, "H 1s": {"electrons_per_atom": 0.6, "centre_eV": -6.63, "lower_mark_eV": -9.7, "upper_mark_eV": -4.1}, "Cl 3p": {"electrons_per_atom": 5.6, "centre_eV": -2.5, "lower_mark_eV": -4.2, "upper_mark_eV": -1.1}}, "shares_within_0.3_eV_of_the_valence_band_top_percent": {"Co 3d": 76, "Cl 3p": 13, "N 2p": 5, "C 2p": 3, "the rest": 3}, "shares_within_0.3_eV_of_the_conduction_band_bottom_percent": {"Co 3d": 65, "C 2p": 23, "N 2p": 7, "Cl 3p": 2, "the rest": 2}, "shares_of_the_highest_filled_state_percent": {"Co 3d": 75, "Cl 3p": 17, "C 2p": 6, "N 2p": 1, "the rest": 1}, "shares_of_the_lowest_empty_state_percent": {"Co 3d": 94, "C 2p": 3, "N 2p": 1, "the rest": 2}, "other_spins_edge_below_the_valence_band_top_eV": 0.22, "other_spins_edge_above_the_conduction_band_bottom_eV": 0.2, "top_and_bottom_have_opposite_spins": false}, "structure": {"cell": {"a": 25.915, "b": 26.931, "c": 3.555}, "sites": [["Co", "8a", 0, 0, 0], ["C", "16b", 0.0022, 0.1111, 0.0371], ["C", "16b", 0.0149, 0.3409, 0.6165], ["C", "16b", 0.0226, 0.1974, 0.1484], ["C", "16b", 0.0676, 0.3323, 0.6734], ["C", "16b", 0.0806, 0.4194, 0.5667], ["C", "16b", 0.1004, 0.3727, 0.6439], ["N", "16b", 0.0299, 0.4274, 0.518], ["N", "16b", 0.0545, 0.2272, 0.1787], ["H", "16b", 0.0427, 0.1031, 0.9917], ["H", "16b", 0.0818, 0.2955, 0.7385], ["H", "16b", 0.1053, 0.4517, 0.5454], ["H", "16b", 0.1085, 0.1177, 0.4353], ["Cl", "16b", 0.0599, 0.0244, 0.5095]], "relaxed_in": "r²SCAN+rVV10", "starting_structure": "a measured one from the Crystallography Open Database"}, "ground_state": {"method": "r²SCAN+rVV10", "program": "our DFT code", "energy_above_hull_meV_per_atom": 281, "magnetic_order": "ferromagnetic", "kind_of_order_is_decided_in_this_method": false}, "notes_on_the_results": {"notes": ["The remaining notes are on the crystal's structure and ground state.", "The crystal's relaxation began in space group Cc with 54 atoms in the primitive cell, and ended within 0.03 Å of the higher symmetry of space group Fdd2.", "The magnetic order is undecided, since the lowest states are too close to rank with confidence."]}, "run_times": {"this_property": ["Our DFT code, r²SCAN+rVV10 single point with density of states (54 atoms, 147 k-points, 1,280-point k-mesh for the density of states, spin-polarised): 23 min on 16 vCPUs (AMD EPYC)."]}}